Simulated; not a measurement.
{"formula": "Sr2TiPd3Sb4", "space_group": "P-4m2", "property": "Mössbauer parameters", "of": {"nucleus": "121Sb"}, "method": {"name": "r²SCAN", "program": "dft", "known_error": "In our tests its isomer shifts missed 16 measured ones by 0.5 mm/s on average, and its quadrupole couplings missed 83 measured ones of various elements, three of them Sb's, by 10% in the median."}, "notes": ["The parameters are for atoms at rest. Velocities are for the γ ray of 37.13 keV. The coupling is eQVzz, for the ground level's tabulated quadrupole moment Q of −543 mb (Stone, IAEA, INDC(NDS)-0833, 2021). A site's number counts its element's sites in the structure's order.", "The hyperfine field rests on the calculated magnetic order, leaves out its orbital and dipolar parts, and isn't given as a value. At Sb in Pd₂MnSb it was 15% too large (Phys. Rev. C 13, OSTI 7362589).", "The isomer shift is against InSb, from the density at the nucleus by a straight line that is fitted to the measured shifts of 16 sites. In our tests that line put InSb itself at +0.47 mm/s, and not at zero. How well it ranks similar crystals hasn't been tested.", "Spin–orbit coupling is left out, which can move the gradients at and beside Sb. In our tests it moved some heavy elements' by next to nothing, and Bi's in Bi₂Se₃ by over half.", "The gradients are those of the magnetic state, whose order, uneven filling of the orbitals or slight distortion can give a site a gradient or an asymmetry that the structure's symmetry forbids.", "Where the asymmetry is near 1, the signs and Vzz's axis say little.", "The remaining notes are on the crystal's structure and ground state.", "r²SCAN can give a metal moments that are too large, or that the real one lacks, and can choose the wrong order."], "caution": "The crystal's structure or ground state is in some doubt; see the notes after the results.", "structure": {"cell": {"a": 4.567, "c": 11.431}, "sites": [["Sr", "2g", 0, 0.5, 0.2577], ["Ti", "1a", 0, 0, 0], ["Pd", "1b", 0.5, 0.5, 0], ["Pd", "2g", 0, 0.5, 0.6304], ["Sb", "1c", 0.5, 0.5, 0.5], ["Sb", "1d", 0, 0, 0.5], ["Sb", "2g", 0, 0.5, 0.8663]], "relaxed_in": "r²SCAN", "starting_structure": "a calculated one from the Alexandria database"}, "values": {"sites": {"Sb1": {"isomer_shift_mm_per_s": -0.65, "quadrupole_coupling_mm_per_s": 10.1, "Vzz_1e21_V_per_m2": -23.0, "asymmetry": 0, "Vzz_axis": "along c", "contact_hyperfine_field_T": null}, "Sb2": {"isomer_shift_mm_per_s": -0.89, "quadrupole_coupling_mm_per_s": 10.95, "Vzz_1e21_V_per_m2": -25.0, "asymmetry": 0, "Vzz_axis": "along c", "contact_hyperfine_field_T": null}, "Sb3": {"isomer_shift_mm_per_s": 1.89, "quadrupole_coupling_mm_per_s": -5.26, "Vzz_1e21_V_per_m2": 12.0, "asymmetry": 0.96, "Vzz_axis": "at right angles to c", "contact_hyperfine_field_T": null}}, "mean_isomer_shift_mm_per_s": 0.56}, "ground_state": {"method": "r²SCAN", "program": "dft", "energy_above_hull_meV_per_atom": 27, "magnetic_order": "antiferromagnetic", "kind_of_order_is_decided_in_this_method": false}, "notes_on_the_results": {"notes": ["At Sb1 the calculation gives a contact hyperfine field of zero.", "At Sb2 the calculation gives a contact hyperfine field of zero.", "At Sb3 the calculation gives a contact hyperfine field of size 10.1 T.", "By Löwdin's projections, Sb1's valence shell holds 1.61 s and 3.40 p electrons, of which the p orbital along the axis of Vzz holds 1.32 electrons, and the two across it 1.04 each on average; Sb2's valence shell holds 1.62 s and 3.37 p electrons, of which the p orbital along the axis of Vzz holds 1.32 electrons, and the two across it 1.03 each on average; Sb3's valence shell holds 1.50 s and 3.84 p electrons, of which the p orbital along the axis of Vzz holds 1.24 electrons, and the two across it 1.30 each on average. These counts move charge from anions to cations, so they compare only between sites with like neighbours, and to about 0.03 electron. In our tests such counts followed large changes of a gradient, but not always those of about 10%. In a few test crystals an s electron was worth about −19 mm/s of shift, and a p electron +1.", "The remaining notes are on the crystal's structure and ground state.", "The magnetic order is undecided, since the lowest states are too close to rank with confidence."]}, "run_times": {"this_property": ["r²SCAN single point with electric field gradients, 2 runs (20 atoms, spin-polarised): 2.8 min (256 k-points) and 5.0 min (392 k-points) on 16 vCPUs (AMD EPYC).", "r²SCAN single point (20 atoms, 256 k-points, spin-polarised): 4.0 min on 16 vCPUs (AMD EPYC).", "Together these used 3.1 vCPU-hours."]}}